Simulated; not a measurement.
{"formula": "LiCaUS4", "space_group": "Imma", "property": "effective masses", "method": {"name": "r²SCAN+rVV10 without spin–orbit coupling or phonons, as the bare bands' conductivity masses, averaged over each edge's carriers at 300 K", "program": "The DFT code and BoltzTraP2 26.3.1"}, "notes": ["A carrier's mass is the harmonic mean over directions.", "The distance to the next band is the least at one k-point, among the states within 0.1 eV of the edge.", "The moments are held in their order, which a real crystal may have lost at 300 K. Another order, even of nearly the same energy, can halve or double a heavy mass.", "Values are capped at 50 mₑ. A heavier mass is only rough, and the interpolation's noise can make it far too light.", "In reality an actinide's 5f bands are much changed by spin–orbit coupling and by correlation, which are left out, so the figures for any edge that is made of them are only a rough guide.", "The remaining notes are on the crystal's structure and ground state.", "A partly filled 5f shell has several states in r²SCAN, and a calculation can end in one that is up to 0.1 eV per atom above the lowest, with another gap and another ranking of the magnetic orders.", "The ground state's moments on uranium are the spins alone, without the orbital moments that spin–orbit coupling brings. The real moments on uranium, and their order, may be quite different, or they may vanish.", "r²SCAN puts the filled 5f levels of uranium too high and the empty ones too low, so the real gap may be much wider than r²SCAN's.", "With spin–orbit coupling a gap in r²SCAN+rVV10 is usually too narrow, so it needn't be nearer the real one than the gap without.", "r²SCAN+rVV10 can choose the wrong magnetic order, or give one to a crystal that really has none."], "caution": "Some of these results are doubtful; see the notes after them.", "structure": {"cell": {"a": 7.817, "b": 8.06, "c": 11.057}, "sites": [["Li", "4e", 0, 0.25, 0.645], ["Ca", "4c", 0.25, 0.25, 0.25], ["U", "4a", 0, 0, 0], ["S", "8h", 0, 0.0051, 0.2305], ["S", "8i", 0.2257, 0.25, 0.9959]], "relaxed_in": "r²SCAN+rVV10", "starting_structure": "a calculated one from the Alexandria database"}, "values": {"electron_mass_mₑ": 31, "electron_masses_by_direction_mₑ": {"along a": 20, "along c": 28, "along b": "over 50"}, "electron_density_of_states_mass_mₑ": 12, "effective_density_of_conduction_states_at_300_K_per_cm3": 1.1e+21, "distance_to_the_next_conduction_band_of_its_spin_eV": 0.0, "hole_mass_mₑ": "over 50", "hole_masses_by_direction_mₑ": {"along b": "over 50", "along a": "over 50", "along c": "over 50"}, "hole_density_of_states_mass_mₑ": 34, "effective_density_of_valence_states_at_300_K_per_cm3": 4.9e+21, "distance_to_the_next_valence_band_of_its_spin_eV": 0.0}, "ground_state": {"method": "r²SCAN+rVV10", "program": "dft", "energy_above_hull_meV_per_atom": 61, "magnetic_order": "antiferromagnetic"}, "notes_on_the_results": {"notes": ["Electrons: 20.5 mₑ along a, 28.4 along c and 79 along b, with a harmonic mean of 31.0. Their density-of-states mass, with all bands and valleys, is 12.5 mₑ. At the edge's own wavevector, the next band of its spin lies 0.07 eV higher. Among the states within 0.1 eV of the edge, that vertical distance falls to zero.", "Holes: 780 mₑ along b, 1800 along a and 3000 along c, with a harmonic mean of 1400. Their density-of-states mass, with all bands and valleys, is 33.7 mₑ. Two bands of one spin meet at the edge, to within 5 meV.", "HSE06 puts a band edge in another valley, so the masses may differ from these.", "The gap of these bands, 1.15 eV, is well under HSE06's, 2.37, so their edges may be other states than the real ones, or have other shapes.", "The magnetic cell is twice as large as the crystal's primitive cell. That folds the bands, so the next band can be the same one, brought from another wavevector."], "on_the_method": {"known_error": "We have no test on magnets or on bands as narrow as its electrons' and holes', whose masses depend strongly on the functional, and whose real carriers often hop as small polarons."}}, "run_times": {"this_property": ["r²SCAN+rVV10 single point with band energies, 4 runs (28 atoms, 64 k-points, spin-polarised): from 29 s (bands at 24 k-points) to 3.6 min (bands at 320 k-points) on 16 vCPUs (Intel Xeon), summing to 9.8 min.", "BoltzTraP2, band interpolation and Boltzmann transport (28 atoms, 16 bands, 141 irreducible k-points): 3 s on 4 vCPUs (AMD EPYC).", "Together these used 2.6 vCPU-hours."]}}